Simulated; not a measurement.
{"step": "SiHSiH* → 2 SiH*", "face": "Rh(100)", "about": "Part of a network of reactions for the thermal atomic layer deposition of Rh on itself. The slab was cut from the crystal at rev-vdW-DF2's lattice (a = 3.811 Å), and is 7.6 Å thick, with its lowest 60% of atoms held. In rev-vdW-DF2 its surface energy is 14% above that of the lowest face that was tried, (111). In rev-vdW-DF2's tests of this slab with Cl, CO and an adatom, a finer k-mesh than the energies' moved an energy of adsorption by up to 0.01 eV (0.6%), a wider cell (where the site was the same) by 0.007 eV (0.4%), and more held layers by 0.02 eV (1.1%), where the percentages are of those energies' mean size.", "method": "Plane-wave PAW DFT in our DFT code. rev-vdW-DF2 made the structures and vibrations, from starts that learned potentials proposed, and r²SCAN+rVV10, optB88-vdW and RPBE are single points on those structures. optB88-vdW is close kin to rev-vdW-DF2, so their agreement shows little, and RPBE has no dispersion, so it binds large fragments too weakly. A star marks what is adsorbed. Each fragment is alone in its cell on a clean face, where a film that grows is crowded and rough. Energies are electronic, with no zero-point energy unless they say so. The slab is Rh80, with its lowest 48 atoms held, in a cell of 1.16 nm² by 25 Å, with a dipole correction. Its k-mesh is 2×2 shifted for structures and 3×3 for energies, which are extrapolated from a Gaussian smearing of 0.2 eV. Each energy had a search for lower electronic states. rev-vdW-DF2's also tested for a magnet, and the other methods have spin only where it found one. Wavenumbers are with the slab held still, so by the reduced mass the stretch of a bond to one of its atoms is too low, by up to about half where that atom is much the lighter. Reactants and products are each at their lowest found, and apart, from runs that aren't among those timed here. Atoms count as bonded within 1.22 times the sum of their covalent radii plus 0.1 Å, and hollows of different stacking aren't told apart.", "search": "The learned potential PET-MAD began 18 scans and 40 guesses with the bonds half made, and refined the lowest, which it also tried at 24 other places. Another learned potential climbed from 32 copies of the lowest tops. DFT tried 1 of the lowest paths, and a lower one may exist. Moves between sites and conformers are taken to be faster than the step. One calculator jumped between all these structures, which is the likely cause of any warning on its trajectory's energy.", "known_errors": ["Against 15 barriers of small molecules on Ru, Rh, Ir and NiAl, derived from measurements (three are those of functionals that match molecular beams, one of them RPBE), the mean absolute error was 0.41 eV (46% of the mean size) in rev-vdW-DF2, 0.50 (55%) in r²SCAN+rVV10, 0.35 (39%) in optB88-vdW and 0.16 (18%) in RPBE. On average rev-vdW-DF2 put the 7 from the gas 0.56 eV (77%) too low, the 5 splittings on the surface 0.29 eV (31%) too low and the 3 recombinations 0.28 eV (22%) too high. In rev-vdW-DF2, 29 differences between them of over 0.2 eV (0.87 on average) were 58% off, and 86% had the right sign. So rev-vdW-DF2 missed our pass mark (0.2 eV and 25%, with differences under 50% off and 85% right in sign). RPBE met it. Trends between faces are barely tested. No measured case had a halogen, a precursor or a large ligand, or was on Mo or a silicide.", "A random 162 steps were searched again on PET-MAD alone, about three times as hard and from another seed. In rev-vdW-DF2 its top was over 0.1 eV lower (about 14% of a typical barrier) in 24, and that much higher in 11. Only 10 of the lower ones were converged saddles that lead to the products, and those were at most 0.5 eV lower.", "As a test of the program alone, VASP made r²SCAN+rVV10 single points on the same structures for 1099 steps of smaller fragments without spin. Its barriers differed from our DFT code's by a mean 0.004 eV (0.6% of their mean size), and by at most 0.03."], "outcome": "The top is a saddle that was converged on DFT's forces, with a negative curvature along its mode. DFT relaxations from its two sides gave the structures before and after it. Those could stop at 0.05 eV/Å, so either may be a shelf and no true minimum.", "top_above_the_reactants_eV": {"rev-vdW-DF2": 1.12, "r²SCAN+rVV10": 1.25, "optB88-vdW": 1.05, "RPBE": 1.16, "range": "0.20 eV, 17% of their mean size (0.20 eV without RPBE)"}, "reaction_energy_eV": {"rev-vdW-DF2": -0.04, "r²SCAN+rVV10": -0.03, "optB88-vdW": -0.06, "RPBE": -0.03, "range": "0.03 eV, of values near zero (0.03 eV without RPBE)", "signs": "too near zero to tell"}, "rates": {"about": "By transition-state theory, at kT/h over the highest in free energy of the top and the two sides, with no tunnelling, diffusion or count of equivalent paths. Where two fragments meet, a constant is per site, and is to be multiplied by both coverages. The adsorbate's atoms vibrate harmonically on a rigid slab, with imaginary modes and those under 50 cm⁻¹ raised to that, which understates the entropy of what is loosely bound.", "°C": [200, 300, 400], "forward": {"rev-vdW-DF2_zero_point_change_to_the_top_eV": -0.03, "rev-vdW-DF2_prefactor_over_the_top_at_300_°C_per_s": "6.4e+12", "log10_rate_constant_per_s": {"rev-vdW-DF2": [1.1, 3.2, 4.6], "r²SCAN+rVV10": [-0.3, 2.1, 3.7], "optB88-vdW": [1.9, 3.8, 5.2], "RPBE": [0.7, 2.9, 4.4], "range": [2.2, 1.7, 1.5], "range_without_RPBE": [2.2, 1.7, 1.5]}}, "backward": {"rev-vdW-DF2_zero_point_change_to_the_top_eV": -0.01, "rev-vdW-DF2_prefactor_over_the_top_at_300_°C_per_s": "5.0e+12", "log10_rate_constant_per_s": {"rev-vdW-DF2": [0.5, 2.6, 4.1], "r²SCAN+rVV10": [-0.8, 1.6, 3.2], "optB88-vdW": [1.0, 3.1, 4.5], "RPBE": [0.2, 2.4, 4.0], "range": [1.8, 1.5, 1.3], "range_without_RPBE": [1.8, 1.5, 1.3]}}}, "in_rev-vdW-DF2": {"apart": {"SiHSiH*": "Si to 4 Rh (×2)", "SiH*": "Si to 4 Rh"}, "along_the_path": {"before": {"eV_against_the_top_on_the_structures_mesh": -1.12, "parting_Si1–Si3_Å": 2.88, "bonded": "Si to 4 Rh (×2)"}, "top": {"eV_against_the_top_on_the_structures_mesh": 0.0, "parting_Si1–Si3_Å": 4.09, "bonded": "Si to 4 Rh; Si to 2 Rh"}, "after": {"eV_against_the_top_on_the_structures_mesh": -1.15, "parting_Si1–Si3_Å": 5.39, "bonded": "Si to 4 Rh (×2)"}}, "at_the_top": {"bonds_to_the_slab_Å": {"Si1–Rh(s)": [2.38, 2.38, 2.39, 2.39], "Si3–Rh(s)": [2.23, 2.23]}, "own_bonds_Å": {"Si1–H2": 1.51, "Si3–H4": 1.5}, "bader_charge_e": 1.51, "bader_charges_e": {"Si1": 1.28, "H2": -0.61, "Si3": 1.45, "H4": -0.61}, "work_function_eV": {"clean": 5.37, "with_it": 5.13}, "d_band_centre_of_the_bonded_atoms_when_clean_eV": -1.69, "largest_move_of_a_slab_atom_Å": 0.08, "wavenumbers_cm-1": "130i 245 245 268 321 382 402 482 489 495 2065 2076", "structure_Å": "Si1 0.00 0.00 1.45; H2 0.00 0.00 2.96; Si3 0.00 -4.08 1.75; H4 0.00 -4.07 3.26; Rh(s) 1.37 1.35 0.05; Rh(s) 1.37 -1.38 0.07; Rh(s) -1.37 1.35 0.05; Rh(s) -1.37 -1.38 0.07; Rh(s) 1.42 -4.06 0.03; Rh(s) -1.42 -4.06 0.03"}}, "run_times": ["a search for a fragment's poses with the learned potential PET-MAD (84 atoms): 193 s on 16 vCPUs (AMD EPYC).", "a search for a step's saddles with the learned potential PET-MAD (84 atoms): 410 s on 16 vCPUs (Intel Xeon).", "rev-vdW-DF2 search for a saddle and its ends in our DFT code, with the learned potential PET-MAD choosing the steps (84 atoms): 1,055 s on 16 vCPUs (Intel Xeon).", "rev-vdW-DF2 relaxation of a slab in our DFT code (80 atoms): 67 s on 16 vCPUs (Intel Xeon).", "rev-vdW-DF2 single point on a slab in our DFT code, with a search for lower electronic states, 3 runs (80 to 84 atoms): 36 to 650 s each on 16 vCPUs (AMD EPYC, Intel Xeon).", "r²SCAN+rVV10 single point on a slab in our DFT code, with a search for lower electronic states, 2 runs (80 to 84 atoms): 157 to 188 s each on 16 vCPUs (AMD EPYC).", "optB88-vdW single point on a slab in our DFT code, with a search for lower electronic states, 2 runs (80 to 84 atoms): 58 to 129 s each on 16 vCPUs (AMD EPYC, Intel Xeon).", "RPBE single point on a slab in our DFT code, with a search for lower electronic states, 2 runs (80 to 84 atoms): 99 to 153 s each on 16 vCPUs (Intel Xeon).", "searches for saddles and their ends with a learned potential, and not DFT (84 atoms): 11 s on one shared H100.", "rev-vdW-DF2 force constants of an adsorbate by finite differences in our DFT code (84 atoms): 1,256 s on 16 vCPUs (Intel Xeon)."]}